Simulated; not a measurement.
{"formula": "Hf2NbZn2", "space_group": "C2/m", "property": "Bader charges", "method": {"name": "r²SCAN, with Bader's analysis of the density", "program": "our DFT code", "known_error": "In our tests on over 100 crystals, our DFT code's and VASP's mean charges of an element differed by 0.01 e in the median, and by about 0.3 e at most, in perchlorates, where our DFT code's match a calculation with all the electrons."}, "notes": ["A Bader charge is not an oxidation state: in a salt it's usually smaller, and in an alloy it also counts how the atoms share the space.", "Our own script averages the atoms' charges, and gives any maximum of the density on a bond between two like atoms of a non-metal or metalloid to those atoms.", "Electrons between the atoms, as in an electride, count as an atom's unless the density has a maximum there.", "The values leave out spin–orbit coupling."], "caution": "The crystal's structure or ground state is in some doubt; see the notes after the results.", "values": {"mean_charges_e": {"Hf": 0.9, "Nb": -0.33, "Zn": -0.73}, "mean_basin_volumes_Å3": {"Hf": 17.0, "Nb": 20.4, "Zn": 17.8}}, "structure": {"cell": {"a": 13.527, "b": 4.488, "c": 3.042, "beta": 102.96}, "sites": [["Hf", "4i", 0.3891, 0, 0.1849], ["Nb", "2a", 0, 0, 0], ["Zn", "4i", 0.1973, 0, 0.4661]], "relaxed_in": "r²SCAN", "starting_structure": "a calculated one from the Alexandria database"}, "ground_state": {"method": "r²SCAN", "program": "our DFT code", "energy_above_hull_meV_per_atom": 103, "magnetic_order": "none"}, "notes_on_the_results": {"notes": ["The remaining notes are on the crystal's structure and ground state.", "Started from a learned potential's guess instead, DFT relaxes the crystal into another form, with space group Cmmm and 18.18 Å³ per atom, which is 38 meV per atom lower, and which the energy above the hull doesn't count."]}, "run_times": {"this_property": ["Our DFT code, r²SCAN single point with Bader charges (5 atoms, 960 k-points): 55 s on 4 vCPUs (Intel Xeon)."]}}